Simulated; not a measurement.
{"step": "Al(CH3)2ClI* → Al(CH3)2I* + Cl*", "face": "Al₃Ta(110)", "about": "Part of a network of reactions for the thermal atomic layer deposition of Al3Ta on itself. The slab was cut from the crystal at rev-vdW-DF2's lattice (a = 3.846, c = 8.550 Å), and is 8.1 Å thick, with its lowest 57% of atoms held and Al outermost. In rev-vdW-DF2 it had the lowest surface energy of 23 endings of 9 low-index faces that aren't polar, each in its smallest cell, at chemical potentials midway between those of the film's equilibria with its two neighbouring solids. In rev-vdW-DF2's tests of this slab with Cl, CO and an adatom, a finer k-mesh than the energies' moved an energy of adsorption by up to 0.01 eV (0.7%), a wider cell (where the site was the same) by 0.01 eV (0.6%), and more held layers by 0.04 eV (2.3%), where the percentages are of those energies' mean size.", "method": "Plane-wave PAW DFT in our DFT code. rev-vdW-DF2 made the structures and vibrations, from starts that learned potentials proposed, and r²SCAN+rVV10, optB88-vdW and RPBE are single points on those structures. optB88-vdW is close kin to rev-vdW-DF2, so their agreement shows little, and RPBE has no dispersion, so it binds large fragments too weakly. A star marks what is adsorbed. Each fragment is alone in its cell on a clean face, where a film that grows is crowded and rough. Energies are electronic, with no zero-point energy unless they say so. The slab is Al66Ta18, with its lowest 48 atoms held, in a cell of 1.40 nm² by 27.5 Å, with a dipole correction. Its k-mesh is 2×2 shifted for structures and 3×3 for energies, which are extrapolated from a Gaussian smearing of 0.2 eV. Each energy had a search for lower electronic states. rev-vdW-DF2's also tested for a magnet, and the other methods have spin only where it found one. Wavenumbers are with the slab held still, so by the reduced mass the stretch of a bond to one of its atoms is too low, by up to about half where that atom is much the lighter. Reactants and products are each at their lowest found, and apart, from runs that aren't among those timed here. Atoms count as bonded within 1.22 times the sum of their covalent radii plus 0.1 Å, and hollows of different stacking aren't told apart.", "search": "The learned potential PET-MAD began 18 scans and 40 guesses with the bonds half made, and refined the lowest, which it also tried at 24 other places. Another learned potential climbed from 32 copies of the lowest tops. DFT tried 2 of the lowest paths, and a lower one may exist. Moves between sites and conformers are taken to be faster than the step. One calculator jumped between all these structures, which is the likely cause of any warning on its trajectory's energy.", "known_errors": ["Against 15 barriers of small molecules on Ru, Rh, Ir and NiAl, derived from measurements (three are those of functionals that match molecular beams, one of them RPBE), the mean absolute error was 0.41 eV (46% of the mean size) in rev-vdW-DF2, 0.50 (55%) in r²SCAN+rVV10, 0.35 (39%) in optB88-vdW and 0.16 (18%) in RPBE. On average rev-vdW-DF2 put the 7 from the gas 0.56 eV (77%) too low, the 5 splittings on the surface 0.29 eV (31%) too low and the 3 recombinations 0.28 eV (22%) too high. In rev-vdW-DF2, 29 differences between them of over 0.2 eV (0.87 on average) were 58% off, and 86% had the right sign. So rev-vdW-DF2 missed our pass mark (0.2 eV and 25%, with differences under 50% off and 85% right in sign). RPBE met it. Trends between faces are barely tested. No measured case had a halogen, a precursor or a large ligand, or was on Mo or a silicide.", "In all 26 whole reactions that were checked against tabulated enthalpies (of metal halides, carbonyls and RuO₄), all four methods put the way from the gaseous precursor to the film too far uphill, by a mean 1.6 to 1.9 eV a molecule (47% to 57% of the mean size). Their spread doesn't show this error, and how it's shared among the steps is unknown.", "A random 162 steps were searched again on PET-MAD alone, about three times as hard and from another seed. In rev-vdW-DF2 its top was over 0.1 eV lower (about 14% of a typical barrier) in 24, and that much higher in 11. Only 10 of the lower ones were converged saddles that lead to the products, and those were at most 0.5 eV lower.", "As a test of the program alone, VASP made r²SCAN+rVV10 single points on the same structures for 1099 steps of smaller fragments without spin. Its barriers differed from our DFT code's by a mean 0.004 eV (0.6% of their mean size), and by at most 0.03."], "outcome": "The top is a saddle that was converged on DFT's forces, with a negative curvature along its mode. DFT relaxations from its two sides gave the structures before and after it. Those could stop at 0.05 eV/Å, so either may be a shelf and no true minimum.", "top_above_the_reactants_eV": {"rev-vdW-DF2": 0.52, "r²SCAN+rVV10": 0.57, "optB88-vdW": 0.55, "RPBE": 0.72, "range": "0.20 eV, 34% of their mean size (0.05 eV without RPBE)"}, "reaction_energy_eV": {"rev-vdW-DF2": -0.2, "r²SCAN+rVV10": -0.3, "optB88-vdW": -0.06, "RPBE": 0.02, "range": "0.32 eV, 221% of their mean size (0.24 eV without RPBE)", "signs": "too near zero to tell"}, "rates": {"about": "By transition-state theory, at kT/h over the highest in free energy of the top and the two sides, with no tunnelling, diffusion or count of equivalent paths. Where two fragments meet, a constant is per site, and is to be multiplied by both coverages. The adsorbate's atoms vibrate harmonically on a rigid slab, with imaginary modes and those under 50 cm⁻¹ raised to that, which understates the entropy of what is loosely bound.", "°C": [200, 300, 400], "forward": {"rev-vdW-DF2_zero_point_change_to_the_top_eV": -0.02, "rev-vdW-DF2_prefactor_over_the_top_at_300_°C_per_s": "3.1e+12", "log10_rate_constant_per_s": {"rev-vdW-DF2": [7.2, 8.1, 8.8], "r²SCAN+rVV10": [6.6, 7.7, 8.4], "optB88-vdW": [6.8, 7.8, 8.6], "RPBE": [5.0, 6.3, 7.3], "range": [2.2, 1.8, 1.5], "range_without_RPBE": [0.6, 0.4, 0.4]}}, "backward": {"rev-vdW-DF2_zero_point_change_to_the_top_eV": 0.0, "rev-vdW-DF2_prefactor_over_the_top_at_300_°C_per_s": "1.7e+13", "log10_rate_constant_per_s": {"rev-vdW-DF2": [5.5, 6.9, 7.8], "r²SCAN+rVV10": [3.9, 5.6, 6.7], "optB88-vdW": [6.7, 7.9, 8.7], "RPBE": [5.7, 7.0, 8.0], "range": [2.8, 2.3, 2.0], "range_without_RPBE": [2.8, 2.3, 2.0]}}}, "in_rev-vdW-DF2": {"apart": {"Al(CH3)2ClI*": "Cl to 1 Al; I to 1 Al", "Al(CH3)2I*": "Al to 3 Al and 1 Ta; C to 1 Al; I to 1 Al", "Cl*": "Cl to 2 Al"}, "along_the_path": {"before": {"eV_against_the_top_on_the_structures_mesh": -0.48, "parting_Al1–Cl10_Å": 2.81, "bonded": "Al to 4 Al and 1 Ta; Cl to 2 Al; I to 2 Al"}, "top": {"eV_against_the_top_on_the_structures_mesh": 0.0, "parting_Al1–Cl10_Å": 3.89, "bonded": "Al to 2 Al; Cl to 2 Al"}, "after": {"eV_against_the_top_on_the_structures_mesh": -0.25, "parting_Al1–Cl10_Å": 5.22, "bonded": "Al to 2 Al; Cl to 2 Al; I to 2 Al"}}, "at_the_top": {"bonds_to_the_slab_Å": {"Al1–Al(s)": [2.98, 3.04], "Cl10–Al(s)": [2.41, 2.42]}, "own_bonds_Å": {"Al1–C2": 1.98, "Al1–C6": 1.97, "Al1–I11": 2.63}, "bader_charge_e": -1.06, "bader_charges_e": {"Al1": 1.98, "C2": -0.71, "C6": -0.72, "Cl10": -0.87, "I11": -0.72}, "work_function_eV": {"clean": 4.01, "with_it": 4.57}, "largest_move_of_a_slab_atom_Å": 0.1, "wavenumbers_cm-1": "23i 16 40 50 67 85 93 97 102 107 146 161 168 220 237 534 580 629 657 664 705 1160 1165 1378 1384 1387 1394 2916 2917 2989 2991 3012 3014", "structure_Å": "Al1 0.00 0.00 2.55; C2 1.73 -0.82 3.06; H3 1.98 -1.71 2.47; H4 1.64 -1.13 4.11; H5 2.56 -0.10 2.99; C6 -1.79 -0.65 3.07; H7 -2.57 0.11 2.95; H8 -1.74 -0.91 4.14; H9 -2.10 -1.56 2.52; Cl10 -0.08 -3.86 2.04; I11 0.15 2.58 3.04; Al(s) -1.43 0.82 0.00; Al(s) 1.30 0.84 0.00; Al(s) 1.30 -3.49 0.09; Al(s) -1.44 -3.49 0.09"}}, "run_times": ["a search for a fragment's poses with the learned potential PET-MAD (95 atoms): 781 s on 16 vCPUs (AMD EPYC).", "a search for a step's saddles with the learned potential PET-MAD (95 atoms): 1,433 s on 16 vCPUs (Intel Xeon).", "rev-vdW-DF2 search for a saddle and its ends in our DFT code, with the learned potential PET-MAD choosing the steps (95 atoms): 920 s on 16 vCPUs (Intel Xeon).", "rev-vdW-DF2 relaxation of a slab in our DFT code (84 atoms): 35 s on 16 vCPUs (AMD EPYC).", "rev-vdW-DF2 single point on a slab in our DFT code, with a search for lower electronic states, 3 runs (84 to 95 atoms): 17 to 261 s each on 16 vCPUs (AMD EPYC).", "r²SCAN+rVV10 single point on a slab in our DFT code, with a search for lower electronic states, 2 runs (84 to 95 atoms): 101 to 247 s each on 16 vCPUs (AMD EPYC, Intel Xeon).", "optB88-vdW single point on a slab in our DFT code, with a search for lower electronic states, 2 runs (84 to 95 atoms): 38 to 83 s each on 16 vCPUs (AMD EPYC, Intel Xeon).", "RPBE single point on a slab in our DFT code, with a search for lower electronic states, 2 runs (84 to 95 atoms): 43 to 64 s each on 16 vCPUs (AMD EPYC).", "searches for saddles and their ends with a learned potential, and not DFT (95 atoms): 19 s on one shared H100.", "rev-vdW-DF2 force constants of an adsorbate by finite differences in our DFT code, 2 runs (95 atoms): 509 to 1,099 s each on 16 vCPUs (AMD EPYC, Intel Xeon)."]}